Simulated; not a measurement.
{"formula": "Sc2GeO5", "space_group": "C2/c", "property": "surface energy and band edges", "of": {"face": "(1 1 0)", "termination": "O, with 2 O at 0.12 Å beneath it as cut"}, "method": {"name": "r²SCAN on a slab, with HSE06 for the band edges that are marked so", "program": "dft", "known_error": "In our tests on ten faces, ionisation energies were on average 0.4 eV off in HSE06 and 0.8 in r²SCAN, and up to 1.1 and 1.7 too low (MgO), and seven faces' affinities 0.3 and 0.4 eV off on average, and up to 0.9 and 1.2; the surface energy is untested."}, "notes": ["The band edges are the crystal's own, and leave out the face's states in the gap.", "The cut breaks 14.9 Sc–O (2.05 to 2.16 Å) bonds per nm², for the two new faces together.", "The slab is bare and stoichiometric. A learned potential (PET-OMat) chose its cut and starting positions, from which r²SCAN relaxed it, with its middle held. A reconstruction may have been missed.", "The remaining notes are on the crystal's structure and ground state.", "The gap in r²SCAN is typically 20 to 30% too narrow, by our tests."], "caution": "Some of these results are doubtful; see the notes after them.", "values": {"surface_energy_J_per_m2": 1.41, "ionisation_energy_eV": 7.25, "electron_affinity_eV": 2.31, "ionisation_energy_hse06_eV": 8.05, "electron_affinity_hse06_eV": 1.87, "gap_at_face_eV": 4.08, "filled_surface_states_above_valence_top_eV": 0.41, "empty_surface_states_below_conduction_bottom_eV": 0.46, "tensile_surface_stress_averaged_over_directions_N_per_m": 0.0, "outer_atoms_move_out_from_slab_middle_A": {"O": -0.22}}, "structure": {"cell": {"a": 10.918, "b": 10.491, "c": 10.655, "beta": 93.48}, "sites": [["Sc", "8f", 0.0113, 0.1405, 0.4299], ["Sc", "8f", 0.1548, 0.3512, 0.9382], ["Sc", "8f", 0.1767, 0.3152, 0.2454], ["Ge", "4e", 0, 0.8564, 0.25], ["Ge", "8f", 0.1674, 0.3938, 0.544], ["O", "4e", 0, 0.237, 0.25], ["O", "8f", 0.0128, 0.0482, 0.6149], ["O", "8f", 0.0319, 0.3065, 0.5466], ["O", "8f", 0.1366, 0.2305, 0.7805], ["O", "8f", 0.1537, 0.4557, 0.1135], ["O", "8f", 0.1663, 0.2026, 0.075], ["O", "8f", 0.1761, 0.4536, 0.3881], ["O", "8f", 0.1971, 0.1775, 0.3962]], "relaxed_in": "r²SCAN", "starting_structure": "a calculated one from the Materials Project", "slab": {"atoms": 144, "thickness_A": 22.7, "surface_cell": {"a": 7.57, "b": 10.65, "gamma": 87.5}}}, "ground_state": {"method": "r²SCAN", "program": "dft", "energy_above_hull_meV_per_atom": 0, "magnetic_order": "none"}, "notes_on_the_results": {"notes": ["Relaxing moves O atoms by up to 2.2 Å, so the values are of a face that has rearranged, and may no longer end as it was cut.", "The remaining notes are on the crystal's structure and ground state.", "Learned potentials relaxed some other structures of this formula and put them higher, and DFT didn't calculate them, so one may still be lower."]}, "run_times": {"this_property": ["The learned potential PET-OMat, first guess at the structure, which DFT may not use (48 atoms): 10 s on 4 vCPUs (Intel Xeon).", "The learned potential PET-OMat, screening and relaxations of candidate slabs, 4 runs: from 3.2 min (at most 128 atoms, 1 face) to 13 min (at most 200 atoms, 9 faces) on 16 vCPUs (AMD EPYC), summing to 30 min.", "r²SCAN relaxation in a fixed cell, 6 runs (cell with vacuum): from 17 s (48 atoms, 9 k-points, 5 steps) to 1.8 min (144 atoms, 4 k-points, 5 steps) on 16 vCPUs (AMD EPYC), summing to 6.0 min.", "r²SCAN single point, 9 runs: from 10 s (48 atoms, 24 k-points) to 74 s (144 atoms, 6 k-points, cell with vacuum) on 16 vCPUs (AMD EPYC), summing to 5.6 min.", "r²SCAN single point, 3 runs (48 atoms): from 22 s (3×3×3 k-mesh) to 52 s (20 k-points) on 4 vCPUs (Intel Xeon), summing to 2.0 min.", "r²SCAN single point with band energies, 4 runs: from 14 s (48 atoms, 16 k-points, bands at 1 k-point) to 2.7 min (144 atoms, 6 k-points, bands at 17 k-points, cell with vacuum) on 16 vCPUs (AMD EPYC), summing to 7.2 min.", "r²SCAN single point with band energies (48 atoms, 8 k-points, bands at 1 k-point): 25 s on 4 vCPUs (AMD EPYC).", "HSE06 single point with band energies (48 atoms, 8 k-points, bands at 2 k-points): 66 s on 16 vCPUs (AMD EPYC).", "HSE06 single point, 2 runs (96 atoms, 4 k-points, cell with vacuum): 2.4 to 2.5 h each on 32 vCPUs (AMD EPYC).", "HSE06 single point (48 atoms, 4 k-points, cell with vacuum): 12 min on 16 vCPUs (AMD EPYC).", "Together these used 174 vCPU-hours.", "These runs were for 3 cuts of its faces together."]}}